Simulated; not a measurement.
{"formula": "Ti2MnRh9", "space_group": "P4/mmm", "property": "relaxed structure and formation energy", "method": {"name": "r²SCAN", "program": "dft", "known_error": "On magnetic metals in our tests, it missed measured formation enthalpies by 0.08 eV per atom and volumes by 2% on average. Its competing phases and elements may have used any of our builds. Put on one zero, their energies agreed within 0.13 meV per atom in nine of ten, but about one magnetic run in fifty ended in another state."}, "notes": ["A learned potential took the relaxation's first steps, and DFT finished it. No distortion of lower symmetry was looked for, except any that an order of spins or orbitals brings, so the crystal may be unstable against one.", "The hull is built from a list of measured and predicted phases of these elements, in the same method. Most of those were relaxed by a learned potential and then loosely by DFT, which in a few left the potential's cell as it was.", "In our tests the cohesive energies of 22 transition metals missed by 0.4 eV per atom on average, and a compound carries its elements' errors in proportion.", "The states at the Fermi level are averaged over about 0.1 eV.", "A label such as Rh1 counts that element's sites, in the structure's order.", "The formation energy is relative to ω-Ti (lower in r²SCAN than its usual form), antiferromagnetic δ-Mn (lower in r²SCAN than its usual form) and fcc Rh.", "Our list of phases has no other structure of this formula, so none was compared.", "r²SCAN can give a metal moments that are too large, or that the real one lacks, and can choose the wrong order."], "caution": "Some of these results are doubtful; see the notes after them.", "values": {"formation_energy_eV_per_atom": -0.523, "energy_above_hull_meV_per_atom": 0, "cohesive_energy_eV_per_atom": 5.65, "band_gap_eV": 0.0, "states_at_fermi_level_per_eV_per_atom": 0.89, "unenhanced_sommerfeld_coefficient_mJ_per_K2_per_mol_of_atoms": 2.1, "density_g_per_cm3": 10.74, "volume_Å3_per_atom": 13.87, "magnetic_order": "antiferromagnetic", "kind_of_order_is_decided_in_this_method": false, "net_moment_μB_per_formula_unit": 0.0, "dimensions_of_bonding": 3, "is_polar": false, "nearest_neighbours_Å": {"Mn–Rh": 2.69, "Rh–Rh": 2.69, "Ti–Rh": 2.7}, "neighbours": {"Ti": "12 Rh at 2.70 Å [cuboctahedron]", "Mn": "12 Rh (8 at 2.69 and 4 at 2.70 Å) [cuboctahedron]", "Rh1": "8 Rh at 2.69 Å and 4 Mn at 2.70 Å [cuboctahedron]", "Rh2": "8 Rh at 2.70 Å and 4 Ti at 2.70 Å [cuboctahedron]", "Rh3": "8 Rh at 2.70 Å and 4 Ti at 2.70 Å [cuboctahedron]", "Rh4": "2 Mn at 2.69 Å, 8 Rh (2 at 2.69 and 6 at 2.70 Å) and 2 Ti at 2.70 Å [cuboctahedron]"}, "shortest_distances_of_other_pairs_Å": {"Ti–Mn": 3.81, "Ti–Ti": 3.81, "Mn–Mn": 3.81}, "lowest_mixture_of_other_formulas": [{"formula": "TiRh3", "space_group": "Pm-3m", "share_of_atoms": 0.5, "formation_energy_eV_per_atom": -0.671, "structure_is_from": "the Materials Project"}, {"formula": "TiRh7", "space_group": "Fm-3m", "share_of_atoms": 0.333, "formation_energy_eV_per_atom": -0.354, "structure_is_from": "Alexandria"}, {"formula": "MnRh", "space_group": "Pm-3m", "share_of_atoms": 0.167, "formation_energy_eV_per_atom": -0.42, "structure_is_from": "the Materials Project"}], "energy_above_that_mixture_meV_per_atom": 0}, "structure": {"cell": {"a": 3.814, "c": 11.443}, "sites": [["Ti", "2g", 0, 0, 0.3326], ["Mn", "1a", 0, 0, 0], ["Rh", "1c", 0.5, 0.5, 0], ["Rh", "2e", 0, 0.5, 0.5], ["Rh", "2h", 0.5, 0.5, 0.3334], ["Rh", "4i", 0, 0.5, 0.1661]], "relaxed_in": "r²SCAN", "before_relaxation": {"source": "a calculated one from the Alexandria database", "space_group": "P4/mmm", "cell": {"a": 3.841, "c": 11.542}, "sites": [["Ti", "2g", 0, 0, 0.3323], ["Mn", "1a", 0, 0, 0], ["Rh", "1c", 0.5, 0.5, 0], ["Rh", "2e", 0, 0.5, 0.5], ["Rh", "2h", 0.5, 0.5, 0.3329], ["Rh", "4i", 0, 0.5, 0.1654]]}}, "notes_on_the_results": {"notes": ["The magnetic order is undecided, since the lowest states are too close to rank with confidence."]}, "run_times": {"relaxation_and_ground_state": ["The learned potential PET-OMat, first guess at the structure, which DFT may not use (12 atoms): 7 s on 4 vCPUs (Intel Xeon).", "r²SCAN single point, 3 runs (12 atoms, spin-polarised): from 8 s (50 k-points) to 18 s (392 k-points, light settings) on 4 vCPUs (AMD EPYC), summing to 42 s.", "r²SCAN single point, 12 runs (spin-polarised): from 11 s (24 atoms, 128 k-points, light settings) to 2.4 min (48 atoms, 200 k-points) on 16 vCPUs, summing to 8.8 min.", "r²SCAN relaxation, 4 runs (spin-polarised): from 18 s (12 atoms, 256 k-points, 5 steps) to 2.6 min (48 atoms, 60 k-points, 5 steps) on 16 vCPUs (AMD EPYC), summing to 4.2 min.", "r²SCAN single point with band energies (24 atoms, 400 k-points, bands at 120 k-points, spin-polarised): 2.2 min on 16 vCPUs (Intel Xeon).", "Together these used 4.1 vCPU-hours."]}}